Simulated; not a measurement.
{"formula": "La2Zn4Al3Sn", "space_group": "P-4m2", "property": "electric field gradients and quadrupole couplings", "method": {"name": "r²SCAN", "program": "dft", "known_error": "In our tests on 74 crystals, 83 quadrupole couplings of various elements lay typically 10% from the measured ones, and within 25% four times in five, though small ones can be far off."}, "notes": ["The gradients are for atoms at rest. Vzz is the tensor's principal value of largest size. A coupling is the size of eQVzz/h, for the isotope's tabulated quadrupole moment Q (Stone, IAEA, INDC(NDS)-0833, 2021). A site's number counts its element's sites in the structure's order.", "Spin–orbit coupling is left out, which can move the gradients at and beside Sn. In our tests it moved some heavy elements' by next to nothing, and Bi's in Bi₂Se₃ by over half."], "caution": "Some of these results are doubtful; see the notes after them.", "values": {"sites": {"La": {"Vzz_1e21_V_per_m2": 5.05, "asymmetry": 0.56, "isotope": "139La", "quadrupole_coupling_size_MHz": 25.2, "highest_NQR_line_MHz": 5.22}, "Zn1": {"Vzz_1e21_V_per_m2": -3.73, "asymmetry": 0.0, "isotope": "67Zn", "quadrupole_coupling_size_MHz": 11.0, "highest_NQR_line_MHz": 3.3}, "Zn2": {"Vzz_1e21_V_per_m2": -4.55, "asymmetry": 0.0, "isotope": "67Zn", "quadrupole_coupling_size_MHz": 13.4, "highest_NQR_line_MHz": 4.03}, "Zn3": {"Vzz_1e21_V_per_m2": 2.08, "asymmetry": 0.35, "isotope": "67Zn", "quadrupole_coupling_size_MHz": 6.13, "highest_NQR_line_MHz": 1.8}, "Al1": {"Vzz_1e21_V_per_m2": -2.71, "asymmetry": 0.0, "Vzz_axis": "along c", "isotope": "27Al", "quadrupole_coupling_size_MHz": 9.6, "highest_NQR_line_MHz": 2.88}, "Al2": {"Vzz_1e21_V_per_m2": 0.19, "asymmetry": 0.45, "Vzz_axis": "along c (towards a neighbouring Zn)", "isotope": "27Al", "quadrupole_coupling_size_MHz": 0.687, "highest_NQR_line_MHz": 0.199}, "Sn": {"Vzz_1e21_V_per_m2": -11.6, "asymmetry": 0.0}}}, "structure": {"cell": {"a": 4.373, "c": 10.812}, "sites": [["La", "2g", 0, 0.5, 0.2402], ["Zn", "1a", 0, 0, 0], ["Zn", "1b", 0.5, 0.5, 0], ["Zn", "2g", 0, 0.5, 0.6469], ["Al", "1c", 0.5, 0.5, 0.5], ["Al", "2g", 0, 0.5, 0.8758], ["Sn", "1d", 0, 0, 0.5]], "relaxed_in": "r²SCAN", "starting_structure": "a calculated one from the Alexandria database"}, "ground_state": {"method": "r²SCAN", "program": "dft", "energy_above_hull_meV_per_atom": 34, "magnetic_order": "none"}, "notes_on_the_results": {"notes": ["At Al2, a coarser mesh of k-points changes the gradient by 6%.", "By Löwdin's projections, Al1's p orbital along the axis of Vzz holds 1.04 electrons, and the two across it 0.75 each on average; Al2's p orbital along the axis of Vzz holds 1.00 electrons, and the two across it 1.00 each on average. These counts move charge from anions to cations, so they compare only between sites with like neighbours, and to about 0.03 electron. In our tests such counts followed large changes of a gradient, but not always those of about 10%.", "At La, Zn1, Zn2, Zn3 and Sn, a coarser mesh of k-points may change the gradient by up to a quarter, or by 0.04 × 10²¹ V/m² where it is small."]}, "run_times": {"this_property": ["r²SCAN single point with electric field gradients, 2 runs (10 atoms): 15 s (968 k-points) and 24 s (1,960 k-points) on 16 vCPUs (AMD EPYC).", "r²SCAN single point (10 atoms, 432 k-points): 32 s on 4 vCPUs (Intel Xeon).", "Together these used 13 vCPU-minutes."]}}